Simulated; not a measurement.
{"property": "hyperfine couplings of a paramagnetic defect, as ESR and ENDOR would see them", "host": "α-Al₂O₃", "formula": "Al2O3", "defect": "Ge on a site of Al next to Y on a site of Al", "symbol": "Ge_Al–Y_Al", "charge": 0, "spin_S": "1/2", "method": "Every coupling is calculated by DFT, and not measured, in the plane-wave PAW program VASP 6.6.1 (a patched build), with the tensors as in Szász, Hornos, Marsman and Gali (Phys. Rev. B 88, 075202). Each is under its method's name: the screened hybrid HSE06; DD-PBE0, an unscreened hybrid with a share of 1/ε∞ = 0.322 of exact exchange (with ε∞ from r²SCAN in our DFT code); the meta-GGA r²SCAN; or the GGA PBEsol. With less exact exchange a trapped carrier tends to spread further. The cell has 190 sites, on r²SCAN's lattice from our DFT code, with the Γ point alone, a cutoff of 400 eV and the PAW files Al_GW, Ge_d_GW, O and Y_sv. The starting structure and the spin came from an earlier search over sites, shapes and spins, in r²SCAN and HSE06 in our DFT code. HSE06 relaxed it at that spin, aiming at forces under 0.05 eV/Å. Each method was then made self-consistent at that one structure and spin, from HSE06's orbitals. The contact term includes VASP's perturbative term for the core's polarisation at O, which VASP finds with a GGA's potential in every method. It leaves out the frozen core's polarisation at Al, Ge and Y. The calculation is scalar-relativistic, with no spin–orbit coupling, and so has no g shift and no orbital term. It has no vibrations either. Nuclear spins, moments and abundances are from EasySpin's table, after Stone (IAEA INDC(NDS)-0658 and 0650).", "lab_check": "For nuclei other than transition-metal guests' own, the method passed its check against 73 measured couplings of 45 centres: HSE06's median error in a coupling's size was 7%, with 65 within 30%. DD-PBE0's was 7%, r²SCAN's 10% and PBEsol's 19%. HSE06's median error in 16 measured quadrupole couplings' sizes was 8%, and 58 of 71 centres had the point group of their source's model. Signs weren't checked, and many of the measured values were read from abstracts or from others' tables. Another 8 measured centres have no finished calculation.", "known_error": "In tests in HSE06 on a few centres, the largest coupling of the atom with the most spin changed by up to 7% in a cell twice as large (5 centres, in SiC, AlN, Si₃N₄ and HfO₂), by up to 3% with a higher cutoff and finer grids (9 centres), and by under 1% when relaxed further (10). In the first two of those tests, weaker couplings changed by up to 11% and 6%. All of those were at the Γ point. For five more centres in smaller cells of InGaZnO₄, In₂O₃ and ZnO, three of them at a mean-value point, the higher cutoff and finer grids changed none by over 4%. In narrower gaps the spin reaches further, and the errors are larger: for Se⁺ in Si, in PBEsol, 512 sites on a mesh changed the nearest Si's coupling by about 20%, and a weaker one by over a factor of two. Each PAW file was tested on a few small radicals or free ions, against all-electron X2C in PySCF in the same functional, with the coupling's operator by our own code. Each isotope below has VASP's error in a for the worst test with s-like spin, and for the worst with pure p or d spin, whose a comes from polarisation alone, where there was such a test. Those errors are percentages of the all-electron HSE06 value, and a positive one lies on the side away from zero. With p or d spin, much of r²SCAN's and PBEsol's difference from HSE06 in a is this error in the core's treatment, so b and the atoms' spins compare the functionals more fairly. The field gradients weren't tested in that way. Quadrupole couplings of B, Zn, Ga, Ge and In may be somewhat off. Searching 61 defects again, with three times the random moves, found a lower state at 7 of their 183 stable charges (4%).", "definitions": "Couplings are for H = S·A·I, with the state's whole spin S, and include the sign of the isotope's magnetic moment. The isotropic part a is the contact term. The axial part b is half of the dipolar principal value of largest size, so an axial tensor has a + 2b along its axis and a − b across it. At g = 2, 28.0 MHz splits a line by 1 mT. Vzz is the electric field gradient's principal value of largest size, and η is |Vxx − Vyy|/|Vzz|. In the methods other than HSE06, b and Vzz are from the principal values whose axes lie nearest to HSE06's. An atom's spin is the net spin, in electrons, of all the space that is nearer to it than to any other atom, so a vacancy's is shared among its neighbours. The parts by angular momentum are those within its PAW sphere, which misses much of a diffuse orbital and can take in some of a neighbour's. Places are in Å from the defect's middle. They and the axes are in the Cartesian frame of the primitive cell below. A small v is a vacancy.", "notes": ["In the search this charge was never the lowest, at any Fermi level in the gap, so it would be seen only out of equilibrium, as after light or irradiation.", "The quadrupole coupling of Al may be somewhat too small, through its PAW file."], "structure_in_HSE06": {"in_words": "One Ge lies on a 6-fold site of Al, with 6 O at 1.98 to 2.12 Å. One Y lies on a 6-fold site of Al, with 6 O at 2.07 to 2.27 Å. Those two atoms are 2.98 Å apart.", "atoms_as_element_x_y_z_spin": ["Ge 0.00 0.00 -1.49 0.39", "Y 0.00 0.00 1.49 0.00", "O -1.01 1.50 -2.30 0.11", "O 1.80 0.12 -2.30 0.11", "O -0.79 -1.62 -2.30 0.11", "O -1.09 -1.65 2.11 0.00", "O 1.97 -0.12 2.11 0.00", "O -0.88 1.76 2.11 0.00", "O 0.79 1.40 -0.11 0.07", "O -1.61 -0.02 -0.11 0.07", "O 0.82 -1.38 -0.11 0.07"]}, "spin_on_all_atoms_by_element": {"HSE06": {"Al": 0.02, "Ge": 0.39, "O": 0.59, "Y": 0.0}, "DD-PBE0": {"Al": 0.02, "Ge": 0.4, "O": 0.59, "Y": 0.0}, "r²SCAN": {"Al": 0.02, "Ge": 0.39, "O": 0.59, "Y": 0.0}, "PBEsol": {"Al": 0.03, "Ge": 0.36, "O": 0.61, "Y": 0.0}}, "isotopes": {"⁷³Ge": {"I": "9/2", "γ/2π_MHz/T": -1.49, "Q_barn": -0.19, "natural_abundance_percent": 7.73, "tests_on_radicals": {"with s-like spin": {"all_electron_a_in_HSE06_MHz": -209, "VASP's_error_percent": {"HSE06": -3, "r²SCAN": -4, "PBEsol": 0}}, "with pure p spin": {"all_electron_a_in_HSE06_MHz": -60.2, "VASP's_error_percent": {"HSE06": -12, "r²SCAN": -18, "PBEsol": 1}}, "VASP's_error_in_b_in_HSE06_percent": -1}}, "⁸⁹Y": {"I": "1/2", "γ/2π_MHz/T": -2.095, "natural_abundance_percent": 100.0, "tests_on_radicals": {"with pure d spin": "none", "with s-like spin": {"all_electron_a_in_HSE06_MHz": -782, "VASP's_error_percent": {"HSE06": 3, "r²SCAN": 4, "PBEsol": 3}}, "VASP's_error_in_b_in_HSE06_percent": 8}}, "¹⁷O": {"I": "5/2", "γ/2π_MHz/T": -5.774, "Q_barn": -0.0256, "natural_abundance_percent": 0.038, "tests_on_radicals": {"with s-like spin": {"all_electron_a_in_HSE06_MHz": -275, "VASP's_error_percent": {"HSE06": 3, "r²SCAN": 15, "PBEsol": 6}}, "with pure p spin": {"all_electron_a_in_HSE06_MHz": -58.8, "VASP's_error_percent": {"HSE06": 5, "r²SCAN": 69, "PBEsol": 19}}, "VASP's_error_in_b_in_HSE06_percent": 2}}, "²⁷Al": {"I": "5/2", "γ/2π_MHz/T": 11.103, "Q_barn": 0.1466, "natural_abundance_percent": 100.0, "tests_on_radicals": {"with s-like spin": {"all_electron_a_in_HSE06_MHz": 640, "VASP's_error_percent": {"HSE06": -1, "r²SCAN": -5, "PBEsol": 0}}, "with pure p spin": {"all_electron_a_in_HSE06_MHz": -118, "VASP's_error_percent": {"HSE06": 4, "r²SCAN": 11, "PBEsol": -4}}, "VASP's_error_in_b_in_HSE06_percent": 0}}}, "about_the_shells": "No symmetry was imposed on the runs. The approximate point group has those of the crystal's operations that keep the nearby atoms within 0.07 Å (0.2 Å in a flexible network, if its bonds match), and the main spins and their couplings within 15%, in HSE06 or on a mesh if one was run. Spins and tensors are averaged over it, since the supercell and its k-point often have less symmetry than the defect. Where they split like nuclei by more than that, the group found is too low. A shell is the nuclei of one element that lie about as far from the defect's middle and whose principal values match within about 5% of the largest, by symmetry or by chance. Its values are their mean, and its place, neighbours and axis are those of one of them. Only the defect's own atoms, those with the most spin and the most strongly coupled are given, and none that lies nearly as close to the defect's image in the next cell. The values are for one frozen structure, whose spin can be gathered on fewer atoms than ESR finds. A real centre that hops or tunnels between like distortions shows their average, and one on another of the host's sites may differ.", "approximate_point_group": "C3", "shells": [{"nucleus": "⁷³Ge", "count": 1, "role": "the defect's own and the one with the most spin in HSE06", "place_Å": "0.00 0.00 -1.49", "neighbours": "6 O at 1.98 to 2.12 Å", "spin_on_each_atom": {"HSE06": 0.392, "DD-PBE0": 0.395, "r²SCAN": 0.389, "PBEsol": 0.362}, "spin_in_its_sphere_in_HSE06": {"s": 0.433, "p": -0.003, "d": -0.001}, "isotropic_a_MHz": {"HSE06": -1651, "DD-PBE0": -1697, "r²SCAN": -1607, "PBEsol": -1480}, "axial_b_MHz": {"HSE06": -0.42, "DD-PBE0": -0.46, "r²SCAN": -0.54, "PBEsol": -0.27}, "principal_values_in_HSE06_MHz": [-1652, -1651, -1651], "quadrupole_coupling_eQVzz/h_MHz": {"HSE06": -9.67, "DD-PBE0": -9.98, "r²SCAN": -7.87, "PBEsol": -8.63}, "η_in_HSE06": 0.0}, {"nucleus": "⁸⁹Y", "count": 1, "role": "the defect's own", "place_Å": "0.00 0.00 1.49", "from_the_nearest_atom_with_the_most_spin_Å": 2.98, "neighbours": "6 O at 2.07 to 2.27 Å", "spin_on_each_atom": {"HSE06": -0.001, "DD-PBE0": -0.002, "r²SCAN": -0.001, "PBEsol": -0.001}, "spin_in_its_sphere_in_HSE06": {"p": -0.001, "d": -0.002}, "isotropic_a_MHz": {"HSE06": 1.88, "DD-PBE0": 1.96, "r²SCAN": 2.18, "PBEsol": 1.66}, "axial_b_MHz": {"HSE06": -0.1, "DD-PBE0": -0.1, "r²SCAN": -0.09, "PBEsol": -0.12}, "principal_values_in_HSE06_MHz": [1.98, 1.98, 1.67], "axis_of_b_in_HSE06": "0.00 0.00 1.00"}, {"nucleus": "¹⁷O", "count": 3, "place_Å": "-1.01 1.50 -2.30", "from_the_nearest_atom_with_the_most_spin_Å": 1.98, "neighbours": "3 Al at 1.84 to 1.96 Å and 1 Ge at 1.98 Å", "spin_on_each_atom": {"HSE06": 0.113, "DD-PBE0": 0.114, "r²SCAN": 0.113, "PBEsol": 0.111}, "spin_in_its_sphere_in_HSE06": {"s": 0.014, "p": 0.088}, "isotropic_a_MHz": {"HSE06": -129, "DD-PBE0": -132, "r²SCAN": -132, "PBEsol": -116}, "core's_part_of_a_in_HSE06_MHz": 13.6, "axial_b_MHz": {"HSE06": -18.8, "DD-PBE0": -19.1, "r²SCAN": -18.8, "PBEsol": -17.6}, "principal_values_in_HSE06_MHz": [-166, -110, -110], "axis_of_b_in_HSE06": "-0.55 0.79 -0.27", "quadrupole_coupling_eQVzz/h_MHz": {"HSE06": 2.59, "DD-PBE0": 2.58, "r²SCAN": 2.51, "PBEsol": 2.47}, "η_in_HSE06": 0.65}, {"nucleus": "¹⁷O", "count": 3, "place_Å": "-1.61 -0.02 -0.11", "from_the_nearest_atom_with_the_most_spin_Å": 2.12, "neighbours": "2 Al at 1.83 to 1.85 Å, 1 Ge at 2.12 Å and 1 Y at 2.27 Å", "spin_on_each_atom": {"HSE06": 0.069, "DD-PBE0": 0.069, "r²SCAN": 0.069, "PBEsol": 0.071}, "spin_in_its_sphere_in_HSE06": {"s": 0.008, "p": 0.053}, "isotropic_a_MHz": {"HSE06": -69.8, "DD-PBE0": -71.5, "r²SCAN": -71.7, "PBEsol": -64.1}, "core's_part_of_a_in_HSE06_MHz": 8.19, "axial_b_MHz": {"HSE06": -11.3, "DD-PBE0": -11.5, "r²SCAN": -11.2, "PBEsol": -10.9}, "principal_values_in_HSE06_MHz": [-92.4, -58.5, -58.4], "axis_of_b_in_HSE06": "0.75 -0.10 -0.66", "quadrupole_coupling_eQVzz/h_MHz": {"HSE06": 3.23, "DD-PBE0": 3.23, "r²SCAN": 3.17, "PBEsol": 3.09}, "η_in_HSE06": 0.63}, {"nucleus": "²⁷Al", "count": 3, "place_Å": "-0.01 2.84 0.73", "from_the_nearest_atom_with_the_most_spin_Å": 3.6, "neighbours": "6 O at 1.83 to 2.00 Å", "spin_on_each_atom": {"HSE06": 0.003, "DD-PBE0": 0.003, "r²SCAN": 0.003, "PBEsol": 0.003}, "spin_in_its_sphere_in_HSE06": {"s": 0.001, "p": 0.001, "d": 0.001}, "isotropic_a_MHz": {"HSE06": 7.76, "DD-PBE0": 7.17, "r²SCAN": 8.03, "PBEsol": 10.1}, "axial_b_MHz": {"HSE06": 0.72, "DD-PBE0": 0.72, "r²SCAN": 0.7, "PBEsol": 0.73}, "principal_values_in_HSE06_MHz": [9.2, 7.23, 6.84], "axis_of_b_in_HSE06": "-0.60 0.73 0.34", "quadrupole_coupling_eQVzz/h_MHz": {"HSE06": 3.15, "DD-PBE0": 3.18, "r²SCAN": 3.0, "PBEsol": 3.0}, "η_in_HSE06": 0.48}, {"nucleus": "¹⁷O", "count": 3, "place_Å": "3.88 1.39 -2.27", "from_the_nearest_atom_with_the_most_spin_Å": 4.19, "neighbours": "4 Al at 1.83 to 1.99 Å", "spin_on_each_atom": {"HSE06": 0.005, "DD-PBE0": 0.004, "r²SCAN": 0.005, "PBEsol": 0.006}, "spin_in_its_sphere_in_HSE06": {"s": 0.001, "p": 0.003}, "isotropic_a_MHz": {"HSE06": -5.39, "DD-PBE0": -5.16, "r²SCAN": -6.07, "PBEsol": -6.67}, "core's_part_of_a_in_HSE06_MHz": 0.43, "axial_b_MHz": {"HSE06": -0.75, "DD-PBE0": -0.73, "r²SCAN": -0.81, "PBEsol": -0.83}, "principal_values_in_HSE06_MHz": [-6.89, -4.67, -4.61], "axis_of_b_in_HSE06": "0.80 0.58 0.18", "quadrupole_coupling_eQVzz/h_MHz": {"HSE06": 2.19, "DD-PBE0": 2.19, "r²SCAN": 2.07, "PBEsol": 2.04}, "η_in_HSE06": 0.69}, {"nucleus": "²⁷Al", "count": 3, "place_Å": "-2.40 1.39 -3.61", "from_the_nearest_atom_with_the_most_spin_Å": 3.49, "neighbours": "6 O at 1.84 to 1.99 Å", "spin_on_each_atom": {"HSE06": 0.002, "DD-PBE0": 0.002, "r²SCAN": 0.002, "PBEsol": 0.003}, "spin_in_its_sphere_in_HSE06": {"p": 0.001, "d": 0.001}, "isotropic_a_MHz": {"HSE06": 4.33, "DD-PBE0": 3.82, "r²SCAN": 4.49, "PBEsol": 6.34}, "axial_b_MHz": {"HSE06": 0.75, "DD-PBE0": 0.75, "r²SCAN": 0.73, "PBEsol": 0.75}, "principal_values_in_HSE06_MHz": [5.83, 3.75, 3.4], "axis_of_b_in_HSE06": "0.71 0.13 0.70", "quadrupole_coupling_eQVzz/h_MHz": {"HSE06": -3.31, "DD-PBE0": -3.34, "r²SCAN": -3.18, "PBEsol": -3.19}, "η_in_HSE06": 0.71}, {"nucleus": "¹⁷O", "count": 3, "place_Å": "-3.11 -0.12 2.07", "from_the_nearest_atom_with_the_most_spin_Å": 4.73, "neighbours": "4 Al at 1.86 to 2.00 Å", "spin_on_each_atom": {"HSE06": 0.004, "DD-PBE0": 0.004, "r²SCAN": 0.004, "PBEsol": 0.005}, "spin_in_its_sphere_in_HSE06": {"p": 0.002}, "isotropic_a_MHz": {"HSE06": -4.07, "DD-PBE0": -3.84, "r²SCAN": -4.66, "PBEsol": -5.37}, "core's_part_of_a_in_HSE06_MHz": 0.35, "axial_b_MHz": {"HSE06": -0.59, "DD-PBE0": -0.57, "r²SCAN": -0.64, "PBEsol": -0.68}, "principal_values_in_HSE06_MHz": [-5.24, -3.48, -3.48], "axis_of_b_in_HSE06": "-0.60 -0.05 0.80", "quadrupole_coupling_eQVzz/h_MHz": {"HSE06": 2.53, "DD-PBE0": 2.54, "r²SCAN": 2.41, "PBEsol": 2.35}, "η_in_HSE06": 0.39}], "agreement_between_methods": {"about": "Each is against HSE06. The overlap is 1 − Σ|s − s′|/Σ(|s| + |s′|) over all atoms, and is 1 where their spins are the same. The counts and the mean are over the shells above that have a principal value of 5 MHz or more in HSE06, and the mean is of the changes' sizes, in the principal value whose axis lies nearest to that of HSE06's largest.", "DD-PBE0": {"overlap_of_the_atoms'_spins": 0.99, "shells_with_the_same_sign_of_a": "7 of 7", "same_strongest_shell": true, "mean_change_in_the_largest_principal_value_percent": 5}, "r²SCAN": {"overlap_of_the_atoms'_spins": 0.99, "shells_with_the_same_sign_of_a": "7 of 7", "same_strongest_shell": true, "mean_change_in_the_largest_principal_value_percent": 5}, "PBEsol": {"overlap_of_the_atoms'_spins": 0.97, "shells_with_the_same_sign_of_a": "7 of 7", "same_strongest_shell": true, "mean_change_in_the_largest_principal_value_percent": 19}}, "host_crystal": {"space_group": "R-3c", "primitive_cell_Å": ["-4.7596 0.0000 0.0000", "2.3798 -4.1219 0.0000", "-2.3798 1.3740 4.3321"], "supercell_matrix": [[-2, -3, -1], [0, 2, -1], [3, 0, -1]], "nearest_image_Å": 12.7}, "run_times": ["a rough start in PBEsol or PBEsol+U, an HSE06 relaxation, and the couplings in HSE06 and then in the three other methods, in VASP (190 atoms): 4,957 s on 16 vCPUs (AMD EPYC)."]}